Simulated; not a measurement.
{"formula": "NaTl4Br5", "space_group": "Immm", "property": "effective masses", "method": {"name": "r²SCAN+rVV10 without spin–orbit coupling or phonons, as the bare bands' conductivity masses, averaged over each edge's carriers at 300 K", "program": "The DFT code and BoltzTraP2 26.3.1", "known_error": "Without spin–orbit coupling, masses in compounds of Tl, Pb, Bi, Po or At can be far off, and in our tests on two lead chalcogenides were about four times the measured ones or more."}, "notes": ["A carrier's mass is the harmonic mean over directions.", "The distance to the next band is the least at one k-point, among the states within 0.1 eV of the edge.", "Spin–orbit coupling on its heavy atoms can change the masses markedly.", "Coordinates of k are in the reciprocal axes of the conventional cell.", "The remaining notes are on the crystal's structure and ground state.", "Without spin–orbit coupling, the gap in r²SCAN+rVV10 of a halide of Tl or Pb is typically about 10% too narrow.", "With spin–orbit coupling a gap in r²SCAN+rVV10 is usually too narrow, so it needn't be nearer the real one than the gap without."], "structure": {"cell": {"a": 4.424, "b": 6.481, "c": 23.561}, "sites": [["Na", "2a", 0, 0, 0], ["Tl", "4i", 0, 0, 0.192], ["Tl", "4i", 0, 0, 0.3998], ["Br", "2d", 0.5, 0, 0.5], ["Br", "4j", 0.5, 0, 0.0838], ["Br", "4j", 0.5, 0, 0.2929]], "relaxed_in": "r²SCAN+rVV10", "starting_structure": "a calculated one from the Alexandria database"}, "values": {"electron_mass_mₑ": 0.45, "electron_masses_by_direction_mₑ": {"along a": 0.35, "along b": 0.46, "along c": 0.61}, "electron_density_of_states_mass_mₑ": 0.67, "effective_density_of_conduction_states_at_300_K_per_cm3": 1.4e+19, "conduction_bottom_at": "zone-boundary point k = (0.5, 0.5, 0)", "distance_to_the_next_conduction_band_eV": 0.29, "hole_mass_mₑ": 0.72, "hole_masses_by_direction_mₑ": {"along b": 0.55, "along a": 0.72, "along c": 1.0}, "hole_density_of_states_mass_mₑ": 1.0, "effective_density_of_valence_states_at_300_K_per_cm3": 2.6e+19, "valence_top_at": "near k = (0, 0.46, 0)", "distance_to_the_next_valence_band_eV": 0.2}, "ground_state": {"method": "r²SCAN+rVV10", "program": "dft", "energy_above_hull_meV_per_atom": 38, "magnetic_order": "none"}, "run_times": {"this_property": ["r²SCAN+rVV10 single point with band energies, 2 runs (10 atoms, 25 k-points): 6 s (bands at 1 k-point) and 15 s (bands at 40 k-points) on 4 vCPUs (Intel Xeon).", "r²SCAN+rVV10 single point with band energies, 5 runs (10 atoms, 25 k-points): from 7 s (bands at 320 k-points) to 12 s (bands at 255 k-points) on 16 vCPUs, summing to 48 s.", "BoltzTraP2, band interpolation and Boltzmann transport (10 atoms, 5 bands, 484 irreducible k-points): 10 s on 4 vCPUs (Intel Xeon).", "Together these used 15 vCPU-minutes."]}}